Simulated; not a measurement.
{"material": "Sr₀.₅Pb₀.₅TiO₃/Sr₀.₅Pb₀.₅HfO₃ on NdScO₃(001)", "family": "junctions of perovskite oxides", "design": {"substrate": "NdScO3", "face": "001", "first": "Sr0.5Pb0.5TiO3", "second": "Sr0.5Pb0.5HfO3"}, "junction": "Sr₀.₅Pb₀.₅TiO₃/Sr₀.₅Pb₀.₅HfO₃ on NdScO₃(001)", "structure": "perovskite", "substrate": "NdScO₃", "face": "(001)", "method": {"program": "dft", "version": "0.2.0 for most permittivities and relaxations of superlattices", "settings": "PAW at 520 eV. Each layer is relaxed in r²SCAN as a strained bulk crystal. Its band edges are those of a dielectric-dependent hybrid, which is PBE0 with its share of exact exchange set once to the inverse of the layer's electronic permittivity in r²SCAN. r²SCAN adds the shifts from a finer k-mesh and from spin–orbit coupling. The potentials at the atoms of an r²SCAN superlattice line up the two layers, whose middles are held while the interfaces relax, and the barriers are the mean of its two interfaces'."}, "check_against_measurements": {"summary": "The barrier for holes was compared with five measured junctions (Schafranek et al., 2011; Treske et al., 2015; Baniecki et al., 2017; Kim et al., 2019; Hoffmann et al., 2026), which are too few for a verdict. Two of the five are photoemission values that their authors think 0.3 and 0.4 eV too small, and two more junctions were left out since laboratories disagree. Its mean error was 0.58 eV in a value, more than the measured values' mean size of 0.34 eV, and 0.43 eV in a change between two junctions, which beats predicting no change (0.73 eV) only through one of the five. Two barriers calculated as 1.1 eV were measured as 0.16 and 0.30 eV, and one calculated as −0.54 eV as 0.15 eV. HSE06, which hadn't been chosen beforehand, did better on the same five, with 0.37 eV in a value and 0.16 eV in a change. The barrier for electrons did worse than predicting no change, with a mean error of 1.2 eV on six junctions, whose values were derived from valence offsets and gaps, or from tunnelling fits that their authors call underestimates (Kim et al., 2017 and 2019; Cho et al., 2021). Alloys and the gaps are unchecked.", "properties": {"barrier for holes": {"bar": "missed, with too few cases, an error in a change of 0.43 eV, against a bar of 0.35 and 0.73 for predicting no change, and an error in a value of 0.58 eV, against a bar of 0.17", "least_change_taken_as_resolved": "0.75 eV"}}, "failed": {"barrier for electrons": "an error in a change of 0.83 eV, against a bar of 0.13 and 0.27 for predicting no change"}}, "warnings": "An alloy is one small ordered cell, the interfaces are undoped, and the atoms don't vibrate. Whether a layer could be grown, or would relax its strain, separate or take another structure, is untested. Each bulk layer keeps a centre of inversion, so a ferroelectric is calculated unpolarised. The superlattice's free planes can polarise. In five junctions with a titanate, barring their moves in the plane changed the r²SCAN line-up by up to 0.05 eV. Relaxed in the DFT code's r²SCAN, eleven alloys' lattice constants lay from 0.1% below to 0.8% above the interpolated ones, so an alloy's strains can be out by that much. Two B cations in equal amounts are in rock-salt order, whose gap may be far from a random alloy's. The layers share an AO plane at one interface and a BO₂ plane at the other, and the barriers are the mean of the two. Those planes leave no charge even where the cations' valences differ, so any electron gas is left out.", "definitions": "The barrier for electrons is the second layer's conduction edge less the first's, and that for holes is the first's valence edge less the second's. Of the four methods, the last is the result, and the only one that the check against measurements speaks of. The substrate only sets the lattice in the plane. Strain is positive under tension, against a lattice that in an alloy is interpolated linearly between calculated ones.", "barriers_from_the_first_layer_into_the_second_eV": {"r²SCAN": {"electrons": 2.003, "holes": -0.158}, "HSE06": {"electrons": 1.782, "holes": -0.143}, "dielectric-dependent hybrid": {"electrons": 1.982, "holes": 0.078}, "that hybrid with spin–orbit coupling": {"electrons": 1.392, "holes": 0.08}}, "calculated_alignment": "between straddling and staggered, as one barrier is under 0.1 eV", "layers": [{"material": "Sr₀.₅Pb₀.₅TiO₃", "is_an_ordered_model_of_an_alloy": true, "strains_along_the_cell_vectors_in_the_plane_percent": [2.51, 2.51], "principal_strains_in_the_plane_percent": [2.51, 2.51], "strain_along_the_growth_percent": -1.72, "mean_bonds_A": {"Ti–O": 1.986}, "mean_B_O_B_angles_degrees": {"in the plane": 173.3, "across the plane": 170.8}, "electronic_permittivity_r2scan": 6.57, "share_of_exact_exchange": 0.152, "orbitals_of_the_edges_r2scan": {"valence": {"O 2p": 0.753, "Pb 6s": 0.242}, "conduction": {"O 2p": 0.007, "Ti 3d": 0.992}}, "gap_eV": {"r²SCAN": 1.871, "HSE06": 2.701, "dielectric-dependent hybrid": 2.66, "that hybrid with spin–orbit coupling": 2.633}, "structure_before_relaxing_A": {"symbols": ["O", "O", "O", "O", "O", "O", "O", "O", "O", "O", "O", "O", "Ti", "Ti", "Ti", "Ti", "Sr", "Pb", "Sr", "Pb"], "cell": [[5.683, 0.0, 0.0], [0.0, 5.683, 0.0], [0.0, 0.0, 7.724376]], "positions": [[1.278675, 1.562825, -0.193119], [4.120175, 1.278675, 0.193119], [1.562825, 4.404325, -0.193119], [4.404325, 4.120175, 0.193119], [0.284136, 0.0, 1.931094], [2.557364, 2.8415, 1.931094], [1.278675, 1.562825, 4.055307], [4.120175, 1.278675, 3.669069], [1.562825, 4.404325, 4.055307], [4.404325, 4.120175, 3.669069], [-0.284136, 0.0, 5.793282], [3.125636, 2.8415, 5.793282], [0.0, 0.0, 0.0], [2.8415, 2.8415, 0.0], [0.0, 0.0, 3.862188], [2.8415, 2.8415, 3.862188], [2.8415, 0.0, 1.931094], [0.0, 2.8415, 1.931094], [2.8415, 0.0, 5.793282], [0.0, 2.8415, 5.793282]]}, "structure_after_relaxing_A": {"symbols": ["O", "O", "O", "O", "O", "O", "O", "O", "O", "O", "O", "O", "Ti", "Ti", "Ti", "Ti", "Sr", "Pb", "Sr", "Pb"], "cell": [[5.683, 0.0, 0.0], [0.0, 5.683, 0.0], [0.0, 0.0, 7.705127]], "positions": [[1.436158, 1.405257, 7.587771], [4.245815, 1.404155, 0.113276], [1.437185, 4.278845, 7.591851], [4.246842, 4.277743, 0.117356], [0.165984, 0.002769, 1.926282], [2.697687, 2.838636, 1.926282], [1.436158, 1.405257, 3.969919], [4.245815, 1.404155, 3.739288], [1.437185, 4.278845, 3.965839], [4.246842, 4.277743, 3.735208], [5.517016, -0.002769, 5.778845], [2.985313, 2.844364, 5.778845], [-0.0, -0.0, 0.0], [2.8415, 2.8415, 0.0], [-0.0, -0.0, 3.852563], [2.8415, 2.8415, 3.852563], [2.821055, 0.000927, 1.926282], [-0.058293, 2.842688, 1.926282], [2.861945, -0.000927, 5.778845], [0.058293, 2.840312, 5.778845]]}}, {"material": "Sr₀.₅Pb₀.₅HfO₃", "is_an_ordered_model_of_an_alloy": true, "strains_along_the_cell_vectors_in_the_plane_percent": [-1.97, -1.97], "principal_strains_in_the_plane_percent": [-1.97, -1.97], "strain_along_the_growth_percent": 1.65, "mean_bonds_A": {"Hf–O": 2.074}, "mean_B_O_B_angles_degrees": {"in the plane": 155.3, "across the plane": 162.5}, "electronic_permittivity_r2scan": 4.89, "share_of_exact_exchange": 0.205, "orbitals_of_the_edges_r2scan": {"valence": {"O 2p": 0.749, "Pb 6s": 0.243}, "conduction": {"O 2s": 0.081, "O 2p": 0.138, "Hf 6s": 0.006, "Hf 5d": 0.106, "Pb 6p": 0.659}}, "gap_eV": {"r²SCAN": 3.716, "HSE06": 4.34, "dielectric-dependent hybrid": 4.72, "that hybrid with spin–orbit coupling": 4.104}, "structure_before_relaxing_A": {"symbols": ["O", "O", "O", "O", "O", "O", "O", "O", "O", "O", "O", "O", "Hf", "Hf", "Hf", "Hf", "Sr", "Pb", "Sr", "Pb"], "cell": [[5.683, 0.0, 0.0], [0.0, 5.683, 0.0], [0.0, 0.0, 8.296278]], "positions": [[1.278675, 1.562825, -0.207412], [4.120175, 1.278675, 0.207412], [1.562825, 4.404325, -0.207412], [4.404325, 4.120175, 0.207412], [0.284143, 0.0, 2.07407], [2.557357, 2.8415, 2.07407], [1.278675, 1.562825, 4.355551], [4.120175, 1.278675, 3.940727], [1.562825, 4.404325, 4.355551], [4.404325, 4.120175, 3.940727], [-0.284143, 0.0, 6.222209], [3.125643, 2.8415, 6.222209], [0.0, 0.0, 0.0], [2.8415, 2.8415, 0.0], [0.0, 0.0, 4.148139], [2.8415, 2.8415, 4.148139], [2.8415, 0.0, 2.07407], [0.0, 2.8415, 2.07407], [2.8415, 0.0, 6.222209], [0.0, 2.8415, 6.222209]]}, "structure_after_relaxing_A": {"symbols": ["O", "O", "O", "O", "O", "O", "O", "O", "O", "O", "O", "O", "Hf", "Hf", "Hf", "Hf", "Sr", "Pb", "Sr", "Pb"], "cell": [[5.683, 0.0, 0.0], [0.0, 5.683, 0.0], [0.0, 0.0, 8.33323]], "positions": [[1.183568, 1.658989, 8.044617], [3.981489, 1.141982, 0.181681], [1.701511, 4.541018, 8.151549], [4.499432, 4.024011, 0.288613], [0.307881, 0.089917, 2.083307], [2.521948, 2.85562, 2.083307], [1.183568, 1.658989, 4.455228], [3.981489, 1.141982, 3.984934], [1.701511, 4.541018, 4.348296], [4.499432, 4.024011, 3.878002], [5.375119, -0.089917, 6.249922], [3.161052, 2.82738, 6.249922], [0.0, 0.0, -0.0], [2.8415, 2.8415, -0.0], [0.0, 0.0, 4.166615], [2.8415, 2.8415, 4.166615], [2.867544, -0.126521, 2.083307], [0.014747, 2.744658, 2.083307], [2.815456, 0.126521, 6.249922], [-0.014747, 2.938342, 6.249922]]}}], "superlattice": {"thicknesses_A": {"Sr₀.₅Pb₀.₅HfO₃": 22.9, "Sr₀.₅Pb₀.₅TiO₃": 25.0}, "atoms_held": [1, 3, 6, 8, 11, 14, 17, 20, 23, 26, 29, 31, 34, 36, 39, 42, 45, 48, 51, 53, 56, 59, 63, 66, 70, 73, 76, 79, 82, 85, 89, 92, 95, 98, 102, 105, 108, 111, 115, 118], "structure_before_relaxing_A": {"symbols": ["O", "O", "O", "O", "O", "O", "O", "O", "O", "O", "O", "O", "O", "O", "O", "O", "O", "O", "O", "O", "O", "O", "O", "O", "O", "O", "O", "O", "O", "O", "O", "O", "O", "Hf", "Hf", "Hf", "Hf", "Hf", "Hf", "Hf", "Hf", "Hf", "Hf", "Hf", "Sr", "Sr", "Sr", "Pb", "Pb", "Pb", "Sr", "Sr", "Pb", "Pb", "Pb", "O", "O", "O", "O", "O", "O", "O", "O", "O", "O", "O", "O", "O", "O", "O", "O", "O", "O", "O", "O", "O", "O", "O", "O", "O", "O", "O", "O", "O", "O", "O", "O", "O", "O", "O", "O", "O", "O", "O", "Ti", "Ti", "Ti", "Ti", "Ti", "Ti", "Ti", "Ti", "Ti", "Ti", "Ti", "Ti", "Ti", "Sr", "Sr", "Sr", "Pb", "Pb", "Pb", "Sr", "Sr", "Sr", "Sr", "Pb", "Pb", "Pb"], "cell": [[5.683, 0.0, 0.0], [0.0, 5.683, 0.0], [0.0, 0.0, 47.958045]], "positions": [[1.183568, 1.658989, 47.669432], [1.183568, 1.658989, 8.044617], [1.183568, 1.658989, 16.377847], [3.981489, 1.141982, 8.514911], [3.981489, 1.141982, 16.848141], [1.701511, 4.541018, 47.776364], [1.701511, 4.541018, 8.151549], [1.701511, 4.541018, 16.484779], [4.499432, 4.024011, 8.621843], [4.499432, 4.024011, 16.955073], [0.307881, 0.089917, 2.083307], [0.307881, 0.089917, 10.416537], [0.307881, 0.089917, 18.749767], [2.521948, 2.85562, 2.083307], [2.521948, 2.85562, 10.416537], [2.521948, 2.85562, 18.749767], [1.183568, 1.658989, 4.455228], [1.183568, 1.658989, 12.788458], [1.183568, 1.658989, 21.121688], [3.981489, 1.141982, 3.984934], [3.981489, 1.141982, 12.318164], [3.981489, 1.141982, 20.651394], [1.701511, 4.541018, 4.348296], [1.701511, 4.541018, 12.681526], [1.701511, 4.541018, 21.014756], [4.499432, 4.024011, 3.878002], [4.499432, 4.024011, 12.211232], [4.499432, 4.024011, 20.544462], [5.375119, 5.593083, 6.249922], [5.375119, 5.593083, 14.583152], [3.161052, 2.82738, 6.249922], [3.161052, 2.82738, 14.583152], [3.161052, 2.82738, 22.916382], [0.0, 0.0, 0.0], [0.0, 0.0, 8.33323], [0.0, 0.0, 16.66646], [2.8415, 2.8415, 8.33323], [2.8415, 2.8415, 16.66646], [0.0, 0.0, 4.166615], [0.0, 0.0, 12.499845], [0.0, 0.0, 20.833075], [2.8415, 2.8415, 4.166615], [2.8415, 2.8415, 12.499845], [2.8415, 2.8415, 20.833075], [2.867544, 5.556479, 2.083307], [2.867544, 5.556479, 10.416537], [2.867544, 5.556479, 18.749767], [0.014747, 2.744658, 2.083307], [0.014747, 2.744658, 10.416537], [0.014747, 2.744658, 18.749767], [2.815456, 0.126521, 6.249922], [2.815456, 0.126521, 14.583152], [5.668253, 2.938342, 6.249922], [5.668253, 2.938342, 14.583152], [5.668253, 2.938342, 22.916382], [1.436158, 1.405257, 24.725308], [1.436158, 1.405257, 32.430435], [1.436158, 1.405257, 40.135562], [4.245815, 1.404155, 24.95594], [4.245815, 1.404155, 32.661067], [4.245815, 1.404155, 40.366194], [4.245815, 1.404155, 0.113276], [1.437185, 4.278845, 24.729388], [1.437185, 4.278845, 32.434515], [1.437185, 4.278845, 40.139642], [4.246842, 4.277743, 24.96002], [4.246842, 4.277743, 32.665147], [4.246842, 4.277743, 40.370274], [4.246842, 4.277743, 0.117356], [0.165984, 0.002769, 26.768946], [0.165984, 0.002769, 34.474073], [0.165984, 0.002769, 42.1792], [2.697687, 2.838636, 26.768946], [2.697687, 2.838636, 34.474073], [2.697687, 2.838636, 42.1792], [1.436158, 1.405257, 28.812583], [1.436158, 1.405257, 36.51771], [1.436158, 1.405257, 44.222837], [4.245815, 1.404155, 28.581952], [4.245815, 1.404155, 36.287079], [4.245815, 1.404155, 43.992206], [1.437185, 4.278845, 28.808503], [1.437185, 4.278845, 36.51363], [1.437185, 4.278845, 44.218757], [4.246842, 4.277743, 28.577872], [4.246842, 4.277743, 36.282999], [4.246842, 4.277743, 43.988126], [5.517016, 5.680231, 22.916382], [5.517016, 5.680231, 30.621509], [5.517016, 5.680231, 38.326636], [5.517016, 5.680231, 46.031763], [2.985313, 2.844364, 30.621509], [2.985313, 2.844364, 38.326636], [2.985313, 2.844364, 46.031763], [0.0, 0.0, 24.842664], [0.0, 0.0, 32.547791], [0.0, 0.0, 40.252918], [2.8415, 2.8415, 24.842664], [2.8415, 2.8415, 32.547791], [2.8415, 2.8415, 40.252918], [2.8415, 2.8415, 0.0], [0.0, 0.0, 28.695227], [0.0, 0.0, 36.400354], [0.0, 0.0, 44.105481], [2.8415, 2.8415, 28.695227], [2.8415, 2.8415, 36.400354], [2.8415, 2.8415, 44.105481], [2.821055, 0.000927, 26.768946], [2.821055, 0.000927, 34.474073], [2.821055, 0.000927, 42.1792], [5.624707, 2.842688, 26.768946], [5.624707, 2.842688, 34.474073], [5.624707, 2.842688, 42.1792], [2.861945, 5.682073, 22.916382], [2.861945, 5.682073, 30.621509], [2.861945, 5.682073, 38.326636], [2.861945, 5.682073, 46.031763], [0.058293, 2.840312, 30.621509], [0.058293, 2.840312, 38.326636], [0.058293, 2.840312, 46.031763]]}, "structure_after_relaxing_A": {"symbols": ["O", "O", "O", "O", "O", "O", "O", "O", "O", "O", "O", "O", "O", "O", "O", "O", "O", "O", "O", "O", "O", "O", "O", "O", "O", "O", "O", "O", "O", "O", "O", "O", "O", "Hf", "Hf", "Hf", "Hf", "Hf", "Hf", "Hf", "Hf", "Hf", "Hf", "Hf", "Sr", "Sr", "Sr", "Pb", "Pb", "Pb", "Sr", "Sr", "Pb", "Pb", "Pb", "O", "O", "O", "O", "O", "O", "O", "O", "O", "O", "O", "O", "O", "O", "O", "O", "O", "O", "O", "O", "O", "O", "O", "O", "O", "O", "O", "O", "O", "O", "O", "O", "O", "O", "O", "O", "O", "O", "O", "Ti", "Ti", "Ti", "Ti", "Ti", "Ti", "Ti", "Ti", "Ti", "Ti", "Ti", "Ti", "Ti", "Sr", "Sr", "Sr", "Pb", "Pb", "Pb", "Sr", "Sr", "Sr", "Sr", "Pb", "Pb", "Pb"], "cell": [[5.683, 0.0, 0.0], [0.0, 5.683, 0.0], [0.0, 0.0, 47.958045]], "positions": [[1.414117, 1.482322, 47.838866], [1.183568, 1.658989, 8.044617], [1.177892, 1.66225, 16.381123], [3.981489, 1.141982, 8.514911], [3.976093, 1.137414, 16.837371], [1.510706, 4.279522, 47.932066], [1.701511, 4.541018, 8.151549], [1.699408, 4.541766, 16.491254], [4.499432, 4.024011, 8.621843], [4.493993, 4.028405, 16.939729], [0.261916, 0.144206, 2.125227], [0.307881, 0.089917, 10.416537], [0.283454, 0.106193, 18.747017], [2.564943, 2.802575, 2.066241], [2.521948, 2.85562, 10.416537], [2.535751, 2.846511, 18.745833], [1.149203, 1.690606, 4.410153], [1.183568, 1.658989, 12.788458], [1.127464, 1.706311, 21.010504], [3.952405, 1.113312, 4.01901], [3.981489, 1.141982, 12.318164], [3.969773, 1.124713, 20.701843], [1.714253, 4.554719, 4.314927], [1.701511, 4.541018, 12.681526], [1.729318, 4.567157, 20.972195], [4.521866, 3.998993, 3.893136], [4.499432, 4.024011, 12.211232], [4.49355, 4.024568, 20.592913], [5.385888, 5.605362, 6.256991], [5.375119, 5.593083, 14.583152], [3.144111, 2.826058, 6.243033], [3.161052, 2.82738, 14.583152], [3.015668, 2.863396, 22.911594], [0.011901, -0.0763, 0.090236], [0.0, 0.0, 8.33323], [-0.004817, -0.004786, 16.656204], [2.8415, 2.8415, 8.33323], [2.847102, 2.841341, 16.663538], [-0.013867, -0.009465, 4.192608], [0.0, 0.0, 12.499845], [0.019844, -0.039613, 20.810608], [2.854762, 2.842174, 4.154808], [2.8415, 2.8415, 12.499845], [2.840418, 2.818032, 20.827906], [2.849366, 5.589829, 2.065083], [2.867544, 5.556479, 10.416537], [2.877488, 5.550501, 18.749685], [0.083721, 2.702874, 2.050483], [0.014747, 2.744658, 10.416537], [0.044298, 2.707932, 18.767698], [2.814285, 0.122056, 6.250833], [2.815456, 0.126521, 14.583152], [5.670524, 2.91856, 6.241257], [5.668253, 2.938342, 14.583152], [5.694089, 2.62932, 22.972765], [1.450007, 1.479704, 24.729809], [1.436158, 1.405257, 32.430435], [1.328014, 1.458427, 40.152721], [4.221129, 1.474143, 24.98205], [4.245815, 1.404155, 32.661067], [4.140604, 1.384539, 40.352925], [4.138398, 1.386983, 0.235396], [1.424152, 4.354159, 24.735086], [1.437185, 4.278845, 32.434515], [1.423514, 4.35642, 40.143892], [4.231176, 4.359928, 24.933349], [4.246842, 4.277743, 32.665147], [4.231261, 4.260276, 40.346564], [4.196183, 4.221768, 0.259382], [0.159271, 0.129145, 26.771614], [0.165984, 0.002769, 34.474073], [0.119661, 0.099636, 42.187526], [2.693113, 2.929312, 26.772997], [2.697687, 2.838636, 34.474073], [2.635381, 2.885687, 42.182891], [1.439119, 1.486257, 28.802604], [1.436158, 1.405257, 36.51771], [1.397757, 1.503104, 44.223869], [4.211332, 1.457218, 28.569588], [4.245815, 1.404155, 36.287079], [4.169962, 1.416109, 43.995751], [1.433389, 4.359055, 28.811627], [1.437185, 4.278845, 36.51363], [1.425626, 4.368452, 44.219739], [4.250112, 4.341558, 28.618037], [4.246842, 4.277743, 36.282999], [4.23326, 4.305501, 44.018511], [5.494254, 5.80622, 22.918855], [5.518066, 5.790183, 30.620186], [5.517016, 5.680231, 38.326636], [5.473521, 5.796985, 46.002887], [2.984512, 2.867249, 30.628619], [2.985313, 2.844364, 38.326636], [2.949242, 2.86986, 46.062603], [-0.01008, -0.186879, 24.833875], [0.0, 0.0, 32.547791], [0.099812, -0.058892, 40.236647], [2.850878, 2.731163, 24.842559], [2.8415, 2.8415, 32.547791], [2.996794, 2.813693, 40.272905], [2.880526, 2.790024, 0.095005], [-0.005004, -0.185777, 28.700007], [0.0, 0.0, 36.400354], [0.005166, -0.180181, 44.104599], [2.847837, 2.719402, 28.689497], [2.8415, 2.8415, 36.400354], [2.937912, 2.733854, 44.141223], [2.813435, -0.119189, 26.779436], [2.821055, 0.000927, 34.474073], [2.883164, -0.094044, 42.183579], [5.689766, 2.556021, 26.790377], [5.624707, 2.842688, 34.474073], [5.875188, 2.611679, 42.176453], [2.869219, 5.638658, 22.951226], [2.862915, 5.6117, 30.636095], [2.861945, 5.682073, 38.326636], [2.874639, 5.59452, 46.044256], [0.040736, 2.665819, 30.6487], [0.058293, 2.840312, 38.326636], [0.193821, 2.630325, 46.008802]]}}, "run_times": ["r²SCAN relaxation of a strained layer in the DFT code, 4 runs (20 atoms): 25 to 63 s each on 16 vCPUs (AMD EPYC, Intel Xeon).", "r²SCAN bands and permittivity of a strained layer in the DFT code, 2 runs (20 atoms): 80 to 179 s each on 16 vCPUs (AMD EPYC, Intel Xeon).", "r²SCAN, HSE06, dielectric-dependent hybrid and spin–orbit levels of a strained layer in the DFT code, 2 runs (20 atoms): 145 to 178 s each on 16 vCPUs (AMD EPYC).", "r²SCAN relaxation of the superlattice (120 atoms): 404 s on 16 vCPUs (AMD EPYC)."]}